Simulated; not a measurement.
{"formula": "BaMo2O5(SeO3)2", "space_group": "Cmc2_1", "property": "piezoelectric response", "method": {"name": "r²SCAN, from the Berry phases and stresses of strained cells, the Born charges and the vibrations at Γ, at 0 K", "program": "dft", "known_error": "In our tests of r²SCAN on three crystals like wurtzite, d₃₃ was 2 to 20% from the measured one, and a soft crystal's coefficients, or those whose electrons' and atoms' parts largely cancel, can be much further off."}, "notes": ["The coefficients are the independent ones of one domain, in Voigt's notation, with x along a and y in the plane of a and b. e is for a held strain, and d for a free crystal. Both change sign in the inverted crystal.", "The remaining notes are on the crystal's structure and ground state.", "The gap in r²SCAN is typically 20 to 30% too narrow, by our tests."], "caution": "Some of these results are doubtful; see the notes after them.", "structure": {"cell": {"a": 15.847, "b": 7.99, "c": 7.847}, "sites": [["Ba", "4a", 0, 0.2281, 0], ["Mo", "8b", 0.1082, 0.2661, 0.4886], ["Se", "8b", 0.2087, 0.0849, 0.1384], ["O", "4a", 0, 0.184, 0.4106], ["O", "8b", 0.0897, 0.2422, 0.7026], ["O", "8b", 0.0915, 0.4757, 0.4582], ["O", "8b", 0.1409, 0.2263, 0.2258], ["O", "8b", 0.1424, 0.0066, 0.9886], ["O", "8b", 0.2354, 0.2784, 0.5095]], "relaxed_in": "r²SCAN", "starting_structure": "a calculated one from the Materials Project"}, "values": {"largest_longitudinal_e_C_per_m2": 0.33, "largest_longitudinal_d_pC_per_N": 5.6, "largest_shear_d_pC_per_N": 10.7, "size_of_hydrostatic_d_pC_per_N": 4.0, "largest_longitudinal_g_mV_m_per_N": 60.0, "largest_thickness_coupling_k2_percent": 1.6, "largest_shear_thickness_coupling_k2_percent": 3.1, "largest_clamped_film_e31f_C_per_m2": 0.35, "largest_harvesting_figure_GPa": 0.91, "e_C_per_m2": {"e15": 0.31, "e24": -0.27, "e31": -0.21, "e32": -0.26, "e33": -0.12}, "d_pC_per_N": {"d15": 7.8, "d24": -10.7, "d31": -0.1, "d32": -3.9, "d33": 0.0}, "elastic_constants_GPa": {"C11": 147, "C12": 49.6, "C13": 50.2, "C22": 64.7, "C23": 29.3, "C33": 68.5, "C44": 24.8, "C55": 39.8, "C66": 31.3}}, "ground_state": {"method": "r²SCAN", "program": "dft", "energy_above_hull_meV_per_atom": 0, "magnetic_order": "none"}, "notes_on_the_results": {"notes": ["The longitudinal e is largest in size along (x, y, z) = (0.00, 0.78, 0.63), at −0.33 C/m². Of that, +0.22 comes from the electrons with the atoms held, and −0.55 from the atoms' shifts.", "A plate's most nearly longitudinal thickness vibration has a coupling k² of up to 1.6%, with the plate's normal along (x, y, z) = (0.00, 0.81, 0.59). Along it, the static permittivity with the cell held is 10.3, and the stiffness against stretching is 72 GPa. A shear thickness vibration's k² is up to 3.1%, with the normal along b. Its motion is along (x, y, z) = (0.00, 0.00, 1.00), with an e of 0.27 C/m² in size and a stiffness at zero field of 24.8 GPa. The static permittivity along that normal is 9.9.", "In a film that its substrate holds in the plane, the transverse coefficient e₃₁,f, which is the charge on its faces for a stretch in the plane, is up to 0.35 C/m² in size, with the film's normal along (x, y, z) = (0.66, 0.00, 0.75). With that normal, e₃₁,f is −0.35 C/m² for a stretch along (x, y, z) = (0.75, 0.00, −0.66), against −0.22 for one across that. Of the −0.35, −0.22 comes from the electrons with the atoms held, and −0.13 from the atoms' shifts, to which the vibration at 228 cm⁻¹ (67% O and 30% Mo, by kinetic energy) gives −0.37. The harvesting figure e₃₁,f²/ε is up to 0.91 GPa, with the normal along (x, y, z) = (0.62, 0.00, 0.78), where the film's relative permittivity is 15.0.", "In size, the largest longitudinal d is 5.6 pC/N, along (x, y, z) = (0.00, 0.82, 0.58). The largest voltage coefficient g of a plate with electrodes on its faces, which is d over the free crystal's permittivity, both along its normal, is 60.0 mV m/N, along (x, y, z) = (0.00, 0.82, 0.57). The largest shear coefficient of any cut is 10.7 pC/N in size, with the field along b, and the shear in a plane that contains the field. The hydrostatic coefficient, which is the polarisation that an equal pressure on all sides gives, is 4.0 pC/N in size. For a field along the polar axis, in whichever sense gives the larger result, the least of the three principal strain coefficients is 0.0 pC/N. That is no further from zero than its error of 0.8 pC/N, so its sign isn't settled."]}, "run_times": {"this_property": ["r²SCAN DFPT Γ-point phonons, permittivity and Born charges with their ground state (32 atoms, 36 k-points, further k-points of its own for the field's response): 2.8 min on 16 vCPUs (AMD EPYC).", "r²SCAN single point with Berry-phase polarisation, 7 runs (32 atoms, 4×4×4 k-mesh): 17 to 25 s each on 16 vCPUs (AMD EPYC), summing to 2.5 min.", "Together these used 84 vCPU-minutes."]}}